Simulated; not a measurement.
{"formula": "MnAl2", "space_group": "C2/c", "property": "altermagnetism and spin splitting", "method": {"name": "r²SCAN", "program": "dft", "known_error": "Its classing of a given order agreed with a second analysis for all 137 antiferromagnets in our tests, so it is as sure as the calculated order and structure."}, "notes": ["These values belong to the calculated collinear order, which may well not be the real one, and another order would have others.", "In the calculated order, spins are parallel out to 2.85 Å, and opposed in all of the Mn–Mn pairs at 3.62 Å and in 3/4 at 4.69 Å. The real crystal's pattern can be another.", "The remaining notes are on the crystal's structure and ground state.", "r²SCAN can give a metal moments that are too large, or that the real one lacks, and can choose the wrong order."], "structure": {"cell": {"a": 4.767, "b": 8.077, "c": 4.787, "beta": 113.13}, "sites": [["Mn", "4e", 0, 0.0962, 0.25], ["Al", "4e", 0, 0.4272, 0.25], ["Al", "4e", 0, 0.7656, 0.25]], "relaxed_in": "r²SCAN", "starting_structure": "a calculated one from the Alexandria database"}, "values": {"is_altermagnet": false, "largest_spin_moment_within_a_sphere_μB": 2.85}, "ground_state": {"method": "r²SCAN", "program": "dft", "energy_above_hull_meV_per_atom": 32, "magnetic_order": "antiferromagnetic"}, "notes_on_the_results": {"notes": ["It isn't an altermagnet, since a translation takes one spin's atoms to the other's, which makes the two spins' bands the same at every k-point. None of the orders that were searched is one.", "The remaining notes are on the crystal's structure and ground state.", "The crystal's relaxation began in space group Fddd with 6 atoms in the primitive cell, and didn't keep that symmetry."]}}